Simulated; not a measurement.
{"formula": "Zn2GeO4", "space_group": "R-3", "property": "barrier to an ion's migration", "of": {"ion": "Zn", "charge": 2, "mechanism": "vacancy", "path": "the easiest"}, "method": {"name": "HSE06 in a supercell, on paths from nudged elastic bands in the learned potential PET-MAD", "program": "The DFT code, with UPET 0.3.1 and ASE 3.30 for the paths", "known_error": "In our tests on 21 barriers of charged defects in insulators, nearly all of them vacancies, HSE06 missed the measured one by 0.16 eV on average and was too low in 17, where r²SCAN missed by 0.13 eV."}, "notes": ["The barrier is the least energy, above the lowest form of one isolated vacancy, at which the hops that were found join into an endless path. The energy to make the vacancy, its binding to other defects, and zero-point motion are left out.", "The supercell has 84 atoms and repeats every 10.4 Å, with the crystal's lattice held. The vacancy is made by removing Zn²⁺, against a uniform background charge, so no polaron goes with it. The lattice is r²SCAN's, and HSE06's own could give another barrier. The potential has no notion of charge, so its own energies may be those of another charge.", "The potential's own figures and the size corrections come from structures that the learned potential PET-MAD relaxed and DFT didn't. The potential was trained on r²SCAN, and has no notion of charge.", "Each energy has its own size correction, for the strain between the defect and its periodic copies, which the potential finds in a cell of 168 atoms. By a sum over point charges, the charge's interaction with its copies makes the barrier too high by about 0.5 eV divided by the static permittivity, which wasn't calculated.", "HSE06 samples the supercell's whole zone with one special k-point.", "DFT starts each form from the potential's structure, and can relax it into another, so two forms with one energy in DFT may have become the same.", "An element's sites are numbered in the order in which the structure lists them.", "The search follows a limited number of forms and hops, and can miss a lower path.", "Fixed settings of the search for hops, unless a run says otherwise: BFGS relaxes the defect's forms to 0.015 eV/Å or for 150 steps, whichever comes first. Each hop is first relaxed halfway along, in up to 5 of the roomiest ways past the atoms in between. Only hops that may bear on a barrier, and a few more, get a band, by one of those ways. Another way gets one only if its middle lies below that band's top, so a lower way can be missed. A band starts with 5 to 9 images between its ends, and has springs of 1 eV/Å² and the improved tangent. FIRE moves it to 0.3 eV/Å or for 25 steps, and then, with its top image climbing and looser limits for the others, to 0.04 eV/Å or for 80 steps. A band that passes a resting place is split there. A top image that hasn't settled is then moved on its own, by BFGS. A hop is given up if its ends relax to other places, if over 0.12 eV/Å is left on its top image, or if an atom jumps over 2.2 Å between images. In a larger cell BFGS relaxes each form and saddle to 0.01 eV/Å or for 110 steps, with a saddle kept from moving along its band. Any band still running 120 minutes into the search is stopped, and so is any relaxation at 180 minutes.", "Fixed settings of DFT's correction of a hop: it takes up to 10 quasi-Newton steps, which start from the potential's force constants and move no atom over 0.2 Å. They end once the next is predicted to change the energy by under 0.02 eV, or 0.06 after the last that is allowed, and that change is added. A saddle whose first forces reach 0.15 eV/Å (rms) is also tested by a step off it, if any step is left. HSE06 takes its own such steps after the semilocal functional's, from that one's geometry and force constants wherever it has settled the cell.", "The remaining notes are on the crystal's structure and ground state.", "A real form can lie above another if it is made at high pressure or temperature. DFT can also misrank two forms, as r²SCAN puts rutile above anatase, and hcp Co above bcc.", "The gap in r²SCAN is typically 20 to 30% too narrow, by our tests."], "caution": "Some of these results are doubtful; see the notes after them.", "values": {"barrier_eV": 0.74, "path_crosses_the_crystal": "along c", "hops_calculated_in_DFT": [{"between": "Zn2 and Zn1", "length_Å": 3.3, "direction": "along ⟨2 −1 0⟩", "saddle_above_the_lowest_form_eV": 0.74}], "energy_above_the_lowest_form_eV": {"Zn2": 0.0, "Zn1": 0.09, "the split form on Zn1/Zn2": 0.11}, "neighbours_of_the_moving_ion": {"at_the_limiting_saddle": "2 O at 1.77 to 1.85 Å", "nearest_other_atom_there": "O at 2.62 Å", "nearest_O_there_had_they_not_moved": "1.43 to 1.71 Å", "nearest_O_when_it_is_on_its_lattice_site": "4 at 1.95 Å"}, "size_correction_in_the_barrier_eV": -0.08, "by_the_learned_potential_alone": {"barrier_eV": 0.74, "energies_along_the_limiting_hop_without_size_correction_eV": [0.0, 0.16, 0.19, 0.46, 0.81, 0.37, 0.11], "limiting_hop_bows_by_Å": 0.5}}, "structure": {"cell": {"a": 14.249, "c": 9.516}, "sites": [["Zn", "18f", 0.0215, 0.2117, 0.0843], ["Zn", "18f", 0.0243, 0.2152, 0.4172], ["Ge", "18f", 0.0196, 0.2143, 0.7498], ["O", "18f", 0.0027, 0.3279, 0.7485], ["O", "18f", 0.0842, 0.2088, 0.9037], ["O", "18f", 0.0877, 0.2106, 0.5976], ["O", "18f", 0.1015, 0.2142, 0.2501]], "relaxed_in": "r²SCAN", "starting_structure": "a measured one from the Crystallography Open Database"}, "ground_state": {"method": "r²SCAN", "program": "dft", "energy_above_hull_meV_per_atom": 8, "magnetic_order": "none"}, "notes_on_the_results": {"notes": ["As the potential relaxes it, without DFT, the vacancy is lowest at Zn2. It is 0.10 eV higher at Zn1; and 0.13 eV higher when split, with one Zn between two empty sites, Zn1 and Zn2, that lie 3.17 Å apart (that Zn has 4 O at 1.87 to 2.13 Å).", "The path also needs 2 other kinds of hop, with lower saddles, which this calculation left to the potential.", "For comparison, r²SCAN by the DFT code puts the limiting saddle 0.72 eV above the same form of the vacancy, with the same correction for the cell's size, where HSE06 has 0.74.", "On the vacancy as r²SCAN had relaxed it, HSE06 found forces of 0.16 eV/Å (rms), and took 1 step, which moved atoms by up to 0.04 Å. On the saddle as r²SCAN had relaxed it, HSE06 found forces of 0.16 eV/Å (rms), and took 1 step, which moved atoms by up to 0.05 Å.", "Of 22 candidate hops, the potential has a finished band for 19. With no correction for the cell's size, it has the limiting hop's top at 0.81 eV. The lowest hops that this calculation left to the potential are one from Zn2 to the split form on Zn1/Zn2, of 1.73 Å, with its top at 0.30 eV; one from Zn1 to the split form on Zn1/Zn2, of 1.63 Å, at 0.36 eV; one from Zn2 to Zn2, of 3.31 Å, at 1.17 eV. Those with no finished band include one from Zn1 to Zn1, of 4.58 Å, whose roughly relaxed middle lies at 1.88 eV.", "HSE06's barrier was sought only for the easiest path. In the semilocal functional, the easiest path takes 0.72 eV, and joining hops into one network in all three directions takes 1.13 eV, by a calculation that rests partly on structures which only the potential relaxed.", "In the supercell the potential has 0.81 eV for the saddle that limits its own easiest path, and on the same structures, with no atom moved, a second potential, PET-OMat, has 0.76 eV.", "The remaining notes are on the crystal's structure and ground state.", "The crystal lies 8 meV per atom above another structure of this formula, one from Alexandria in space group P4_122."]}, "run_times": {"this_property": ["HSE06 single point, 10 runs: from 19 s (42 atoms, 4 k-points) to 62 s (83 atoms, 1 k-point, charged cell) on 16 vCPUs (AMD EPYC), summing to 8.7 min.", "r²SCAN single point, 9 runs: from 12 s (42 atoms, 4 k-points) to 28 s (83 atoms, 1 k-point, charged cell) on 4 vCPUs (AMD EPYC), summing to 3.8 min.", "The learned potential PET-MAD, relaxations and nudged elastic bands for a vacancy's hops, then single points of the smaller cell in PET-OMat (83 atoms, at least 19 paths, minima and saddles relaxed again with 167 atoms): 51 min on 16 vCPUs (AMD EPYC).", "The learned potential PET-MAD, finite-difference Hessian to precondition DFT's steps, 4 runs (83 atoms): 53 to 98 s each on 4 vCPUs, summing to 5.4 min.", "Together these used 17 vCPU-hours."]}}